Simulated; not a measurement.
{"formula": "YZrRh2", "space_group": "P4/mmm", "property": "optical response and colour of a metal", "method": {"name": "r²SCAN", "program": "dft", "known_error": "In our tests on 21 metals, its reflectance near 633 nm missed the measured one by 4 percentage points in the median, but by 19 to 28 in copper, TiN and AuAl₂, and in an earlier test by 38 in VN."}, "notes": ["The spectrum is that of independent particles, without local fields or spin–orbit coupling. The free electrons' damping isn't calculated, but taken as 0.1 eV. The transitions between bands are smeared by 0.1 eV, and their lifetimes, which would smooth peaks and dips, are left out.", "A reflectance is a flat surface's at normal incidence, and the colour is that of its mirror reflection in daylight. They and ε are means over polarisations. The film is free-standing and has that mean ε, and the sunlight is AM1.5G. The sphere is far smaller than the wavelength, and a value for a range is a mean over photon energy. The dip is the lowest clear local minimum from 390 to 750 nm, and its place is only rough.", "The lowest plasmon is taken as the first energy at which ε₁ rises through zero with an ε₂ under 2, or under 5 if that zero is sharp. The strongest peak of energy loss can lie far higher. Over 8 eV ε₁ often grazes zero, so the plasmon can be many eV wide, and another zero could have counted. Its energy hasn't been tested against measurement."], "values": {"unscreened_plasma_energy_of_free_electrons_eV": 5.1, "least_unscreened_plasma_energy_over_polarisations_eV": 4.88, "polarisation_of_plasmon_and_onset": "along c", "lowest_plasmon_eV": 11.29, "interband_onset_eV": null, "reflectance_percent": {"450 nm": 37, "550 nm": 42, "633 nm": 48, "650 nm": 50}, "permittivity_at_633_nm": {"ε1": -1.4, "ε2": 13}, "dip_in_reflectance": {"wavelength_nm": 460, "reflectance_percent": 37}, "interband_ε2": {"0.5 eV": 57, "0.75 eV": 31, "1 eV": 24, "1.25 eV": 21, "1.5 eV": 17, "2 eV": 12, "3 eV": 11, "5 eV": 12}, "plasmonic_quality_−ε1/ε2_at_633_nm": 0.12, "colour_CIELAB": {"L*": 71, "a*": 4, "b*": 6, "C*": 7}, "sunlight_absorbed_by_an_opaque_piece_percent": 44, "daylight_through_a_10_nm_film_percent": 38, "width_of_hyperbolic_range_eV": 0.0, "absorption_of_a_small_sphere_in_water_um2_per_um3": {"400 to 700 nm": 17, "700 to 1350 nm": 7.1}, "mean_interband_ε2_from_800_to_2500_nm": 27}, "structure": {"cell": {"a": 3.298, "c": 6.954}, "sites": [["Y", "1a", 0, 0, 0], ["Zr", "1b", 0, 0, 0.5], ["Rh", "2h", 0.5, 0.5, 0.2772]], "relaxed_in": "r²SCAN", "starting_structure": "a guess, made by putting other elements into a known structure and scaling its cell"}, "ground_state": {"method": "r²SCAN", "program": "dft", "energy_above_hull_meV_per_atom": 16, "magnetic_order": "none"}, "notes_on_the_results": {"notes": ["The free electrons' plasma energy is 5.10 eV (4.9 across c and 5.5 along c). The plasmon is given for light polarised along c, where the crystal conducts best. That polarisation's ε₁ first rises through zero at 2.10 eV, but with an ε₂ of 11 that is too damped to count as a plasmon. The lowest zero that is sharp, or has little loss, is the plasmon at 11.29 eV.", "Up to 8 eV, the mean ε₂ of the transitions between bands has a local peak of 17 at 3.7 eV. For light polarised along c, the ε₂ of the transitions between bands is already over 1 at 0.3 eV, the lowest energy that is looked at, so no onset is given. A clear window, in which it stays under 1 just above the plasmon, is looked for only where the plasmon lies under 5 eV.", "Between 0.5 and 5 eV, a small sphere of it in water absorbs with its most prominent peak at 2.44 eV, where its cross-section for each volume is 19 μm² per μm³ and ε is 2.2 + 10i for the polarisation that absorbs most. By 5 eV that cross-section has risen further, to 45. The sphere's plasmon needs ε₁ near −3.5 and a small ε₂.", "From 4.05 eV to 4.49 eV, ε₁ is negative for one polarisation and positive for another. But to count as hyperbolic it has to be larger in size than ε₂ in both, and no such range is 0.05 eV wide. Within that stretch it comes nearest at 4.39 eV, where ε is −1.5 + 15i across c and 1.8 + 17i along c."]}, "run_times": {"this_property": ["r²SCAN single point with independent-particle optics (4 atoms, 784 k-points, 196-point k-mesh for the optics, 74 bands, k·p interpolation between the k-points): 41 s on 4 vCPUs (AMD EPYC)."]}}